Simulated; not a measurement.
{"formula": "Fe3Pd12Al", "space_group": "P4/mmm", "property": "plasma frequency and Fermi velocity", "method": {"name": "r²SCAN", "program": "The DFT code and BoltzTraP2 26.3.1", "known_error": "In our tests on 28 metals, its plasma frequencies missed the measured ones by 13% in the median and were mostly too high, most of all in the magnets Fe and FeSn, at 1.7 and 2.6 times the measured."}, "notes": ["BoltzTraP2 interpolated the bands from 1467 irreducible k-points. The sums over the Fermi surface are at 300 K, without spin–orbit coupling. The plasma frequency is Drude's, unscreened. All electrons are taken to have one mean free path λ, which isn't calculated. Correlations that make electrons heavier are left out.", "These are the figures of the magnetic order that is given, and can change much with that order.", "The remaining notes are on the crystal's structure and ground state.", "r²SCAN puts the magnetic metals Cr, Fe and Co too low in energy beside many of their compounds, so one that has been made can seem unstable, most of all where that element is among its competing phases.", "r²SCAN can give a metal moments that are too large, or that the real one lacks, and can choose the wrong order."], "structure": {"cell": {"a": 3.866, "c": 15.42}, "sites": [["Fe", "1a", 0, 0, 0], ["Fe", "2g", 0, 0, 0.2513], ["Pd", "1c", 0.5, 0.5, 0], ["Pd", "1d", 0.5, 0.5, 0.5], ["Pd", "2h", 0.5, 0.5, 0.249], ["Pd", "4i", 0, 0.5, 0.1244], ["Pd", "4i", 0, 0.5, 0.3741], ["Al", "1b", 0, 0, 0.5]], "relaxed_in": "r²SCAN", "starting_structure": "a calculated one from the Alexandria database"}, "values": {"plasma_frequency_eV": 4.06, "rms_fermi_velocity_1e5_m_per_s": 4.34, "resistivity_times_mean_free_path_1e-16_ohm_m2": 17.0, "lowest_plasma_frequency_eV": 3.88, "highest_plasma_frequency_eV": 4.15, "resistivity_times_mean_free_path_along_best_axis_1e-16_ohm_m2": 15.9, "resistivity_times_mean_free_path_along_worst_axis_1e-16_ohm_m2": 19.9, "spin_polarisation_of_current_percent": 50}, "ground_state": {"method": "r²SCAN", "program": "dft", "energy_above_hull_meV_per_atom": 14, "magnetic_order": "ferromagnetic"}, "notes_on_the_results": {"notes": ["The plasma frequency is 4.15 eV in the ab plane and 3.88 along c, with a root mean square of 4.06.", "The resistivity times λ is 15.9 × 10⁻¹⁶ Ω m² in the ab plane and 19.9 along c, with a harmonic mean of 17.0.", "The mean plasma frequency is 3.51 eV for the majority spin and 2.03 eV for the minority spin, which add in squares. In these sums the two spins have 0.12 and 0.36 states per eV and atom, with root-mean-square velocities of 7.52 and 2.51 × 10⁵ m/s. With one relaxation time, the current's spin polarisation is 50%, in favour of the majority spin."]}, "run_times": {"this_property": ["r²SCAN single point with band energies, 20 runs (16 atoms, 1,152 k-points, spin-polarised): from 47 s (bands at 160 k-points) to 93 s (bands at 245 k-points) on 16 vCPUs, summing to 23 min.", "BoltzTraP2, band interpolation and Boltzmann transport, 5 runs (16 atoms): from 16 s (29 bands, 44 irreducible k-points) to 52 s (30 bands, 1,467 irreducible k-points) on 4 vCPUs (Intel Xeon), summing to 2.3 min.", "Together these used 6.4 vCPU-hours."]}}